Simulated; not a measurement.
{"formula": "MgZr2Ru5B2", "space_group": "P4/mbm", "property": "optical response and colour of a metal", "method": {"name": "r²SCAN", "program": "dft", "known_error": "In our tests on 21 metals, its reflectance near 633 nm missed the measured one by 4 percentage points in the median, but by 19 to 28 in copper, TiN and AuAl₂, and in an earlier test by 38 in VN."}, "notes": ["The spectrum is that of independent particles, without local fields or spin–orbit coupling. The free electrons' damping isn't calculated, but taken as 0.1 eV. The transitions between bands are smeared by 0.1 eV, and their lifetimes, which would smooth peaks and dips, are left out.", "A reflectance is a flat surface's at normal incidence, and the colour is that of its mirror reflection in daylight. They and ε are means over polarisations. The film is free-standing and has that mean ε, and the sunlight is AM1.5G. The sphere is far smaller than the wavelength, and a value for a range is a mean over photon energy. The dip is the lowest clear local minimum from 390 to 750 nm, and its place is only rough.", "The lowest plasmon is taken as the first energy at which ε₁ rises through zero with an ε₂ under 2, or under 5 if that zero is sharp. The strongest peak of energy loss can lie far higher. Over 8 eV ε₁ often grazes zero, so the plasmon can be many eV wide, and another zero could have counted. Its energy hasn't been tested against measurement."], "structure": {"cell": {"a": 9.368, "c": 3.103}, "sites": [["Mg", "2a", 0, 0, 0], ["Zr", "4g", 0.1752, 0.6752, 0], ["Ru", "2c", 0, 0.5, 0.5], ["Ru", "8j", 0.072, 0.2193, 0.5], ["B", "4g", 0.3748, 0.8748, 0]], "relaxed_in": "r²SCAN", "starting_structure": "a calculated one from the Alexandria database"}, "values": {"unscreened_plasma_energy_of_free_electrons_eV": 3.38, "least_unscreened_plasma_energy_over_polarisations_eV": 2.58, "polarisation_of_plasmon_and_onset": "along c", "lowest_plasmon_eV": 17.76, "interband_onset_eV": null, "reflectance_percent": {"450 nm": 49, "550 nm": 46, "633 nm": 48, "650 nm": 48}, "permittivity_at_633_nm": {"ε1": 4.6, "ε2": 18}, "dip_in_reflectance": {"wavelength_nm": 550, "reflectance_percent": 46}, "interband_ε2": {"0.5 eV": 78, "0.75 eV": 59, "1 eV": 39, "1.25 eV": 27, "1.5 eV": 20, "2 eV": 18, "3 eV": 22, "5 eV": 12}, "colour_CIELAB": {"L*": 74, "a*": 2, "b*": -2, "C*": 3}, "sunlight_absorbed_by_an_opaque_piece_percent": 43, "daylight_through_a_10_nm_film_percent": 26, "width_of_hyperbolic_range_eV": 0.0, "absorption_of_a_small_sphere_in_water_um2_per_um3": {"400 to 700 nm": 11, "700 to 1350 nm": 5.9}, "mean_interband_ε2_from_800_to_2500_nm": 42}, "ground_state": {"method": "r²SCAN", "program": "dft", "energy_above_hull_meV_per_atom": 17, "magnetic_order": "none"}, "notes_on_the_results": {"notes": ["The free electrons' plasma energy is 3.38 eV (2.6 across c and 4.6 along c). The plasmon is given for light polarised along c, where the crystal conducts best. That polarisation's ε₁ first rises through zero at 1.25 eV, but with an ε₂ of 21 that is too damped to count as a plasmon. The lowest zero that is sharp, or has little loss, is the plasmon at 17.76 eV.", "Up to 8 eV, the mean ε₂ of the transitions between bands has a local peak of 22 at 3.0 eV. For light polarised along c, the ε₂ of the transitions between bands is already over 1 at 0.3 eV, the lowest energy that is looked at, so no onset is given. A clear window, in which it stays under 1 just above the plasmon, is looked for only where the plasmon lies under 5 eV.", "The absorption of a small sphere of it in water has no strong, clear peak between 0.5 and 5 eV, but rises to 45 μm² per μm³ by 5 eV. The sphere's plasmon needs ε₁ near −3.5 and a small ε₂.", "From 3.02 eV to 4.13 eV, ε₁ is negative for one polarisation and positive for another, and that is the widest of several such stretches. But to count as hyperbolic it has to be larger in size than ε₂ in both, and no such range is 0.05 eV wide. Within that stretch it comes nearest at 3.21 eV, where ε is 3.7 + 19i across c and −4.6 + 24i along c."]}, "run_times": {"this_property": ["r²SCAN single point with independent-particle optics (20 atoms, 224 k-points, 112-point k-mesh for the optics, 279 bands, k·p interpolation between the k-points): 5.6 min on 4 vCPUs (Intel Xeon)."]}}